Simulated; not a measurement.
{"formula": "Mg2Pd5", "space_group": "C2/c", "property": "Bader charges", "method": {"name": "r²SCAN, with Bader's analysis of the density", "program": "our DFT code", "known_error": "In our tests on over 100 crystals, our DFT code's and VASP's mean charges of an element differed by 0.01 e in the median, and by about 0.3 e at most, in perchlorates, where our DFT code's match a calculation with all the electrons."}, "notes": ["Sites are numbered by element in the order of the structure's list, and are given only where an element's atoms differ by 0.05 e or more.", "A Bader charge is not an oxidation state: in a salt it's usually smaller, and in an alloy it also counts how the atoms share the space.", "Our own script averages the atoms' charges, and gives any maximum of the density on a bond between two like atoms of a non-metal or metalloid to those atoms.", "Electrons between the atoms, as in an electride, count as an atom's unless the density has a maximum there."], "values": {"mean_charges_e": {"Mg": 1.59, "Pd": -0.64}, "charges_of_unlike_sites_e": {"Pd1": -0.92, "Pd2": -0.7, "Pd3": -0.43}, "mean_basin_volumes_Å3": {"Mg": 5.5, "Pd": 19.2}}, "structure": {"cell": {"a": 12.483, "b": 4.721, "c": 7.297, "beta": 94.51}, "sites": [["Mg", "8f", 0.0789, 0.191, 0.1038], ["Pd", "4e", 0, 0.6915, 0.25], ["Pd", "8f", 0.1397, 0.3172, 0.4601], ["Pd", "8f", 0.2142, 0.1769, 0.8182]], "relaxed_in": "r²SCAN", "starting_structure": "a calculated one from the Alexandria database"}, "ground_state": {"method": "r²SCAN", "program": "our DFT code", "energy_above_hull_meV_per_atom": 29, "magnetic_order": "none"}, "run_times": {"this_property": ["Our DFT code, r²SCAN single point with Bader charges (14 atoms, 480 k-points): 43 s on 16 vCPUs (Intel Xeon)."]}}